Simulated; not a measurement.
{"formula": "NaCaFeF6", "space_group": "P321", "property": "Bader charges", "method": {"name": "r²SCAN+U (U = 2.5 eV on Fe), with Bader's analysis of the density", "program": "our DFT code", "known_error": "In our tests on over 100 crystals, our DFT code's and VASP's mean charges of an element differed by 0.01 e in the median, and by about 0.3 e at most, in perchlorates, where our DFT code's match a calculation with all the electrons."}, "notes": ["A Bader charge is not an oxidation state: in a salt it's usually smaller, and in an alloy it also counts how the atoms share the space.", "Our own script averages the atoms' charges, and gives any maximum of the density on a bond between two like atoms of a non-metal or metalloid to those atoms.", "The remaining notes are on the crystal's structure and ground state.", "In our tests on five chlorides and bromides, the gap in r²SCAN with a U was up to 1.5 eV too narrow. We have tested no fluoride, whose gap may be several eV too narrow.", "r²SCAN+U can choose the wrong magnetic order, or give one to a crystal that really has none."], "caution": "The crystal's structure or ground state is in some doubt; see the notes after the results.", "structure": {"cell": {"a": 9.135, "c": 5.133}, "sites": [["Na", "3e", 0.2887, 0, 0], ["Ca", "3f", 0.6289, 0, 0.5], ["Fe", "1b", 0, 0, 0.5], ["Fe", "2d", "1/3", "2/3", -0.0032], ["F", "6g", 0.0846, 0.8812, 0.2898], ["F", "6g", 0.1335, 0.5482, 0.2148], ["F", "6g", 0.2235, 0.7569, 0.7781]], "relaxed_in": "r²SCAN+U (U = 2.5 eV on Fe)", "starting_structure": "a guess, made by putting other elements into another crystal's structure, and relaxing or resizing it with learned potentials"}, "values": {"mean_charges_e": {"Na": 0.91, "Ca": 1.71, "Fe": 2.14, "F": -0.79}, "mean_basin_volumes_Å3": {"Na": 8.0, "Ca": 12.2, "Fe": 7.2, "F": 16.0}}, "ground_state": {"method": "r²SCAN+U", "program": "our DFT code", "energy_above_hull_meV_per_atom": 4, "magnetic_order": "ferromagnetic", "kind_of_order_is_decided_in_this_method": false}, "notes_on_the_results": {"notes": ["The remaining notes are on the crystal's structure and ground state.", "The magnetic order is undecided, since the lowest states are too close to rank with confidence."]}, "run_times": {"this_property": ["Our DFT code, r²SCAN+U single point with Bader charges (27 atoms, 128 k-points, spin-polarised): 58 s on 16 vCPUs (Intel Xeon)."]}}